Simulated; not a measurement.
{"formula": "TaPt6Cu5", "space_group": "Cmmm", "property": "plasma frequency and Fermi velocity", "method": {"name": "r²SCAN", "program": "The DFT code and BoltzTraP2 26.3.1", "known_error": "In our tests on 28 metals, its plasma frequencies missed the measured ones by 13% in the median and were mostly too high, most of all in the magnets Fe and FeSn, at 1.7 and 2.6 times the measured."}, "notes": ["BoltzTraP2 interpolated the bands from 1428 irreducible k-points. The sums over the Fermi surface are at 300 K, without spin–orbit coupling. The plasma frequency is Drude's, unscreened. All electrons are taken to have one mean free path λ, which isn't calculated. Correlations that make electrons heavier are left out."], "values": {"plasma_frequency_eV": 4.81, "rms_fermi_velocity_1e5_m_per_s": 6.18, "resistivity_times_mean_free_path_1e-16_ohm_m2": 13.9, "lowest_plasma_frequency_eV": 4.5, "highest_plasma_frequency_eV": 5.05, "resistivity_times_mean_free_path_along_best_axis_1e-16_ohm_m2": 12.9, "resistivity_times_mean_free_path_along_worst_axis_1e-16_ohm_m2": 14.6}, "structure": {"cell": {"a": 3.938, "b": 11.759, "c": 7.227}, "sites": [["Ta", "2a", 0, 0, 0], ["Pt", "4l", 0, 0.5, 0.2471], ["Pt", "8n", 0, 0.1672, 0.2532], ["Cu", "2d", 0, 0, 0.5], ["Cu", "4i", 0, 0.3296, 0], ["Cu", "4j", 0, 0.3367, 0.5]], "relaxed_in": "r²SCAN", "starting_structure": "a calculated one from the Alexandria database"}, "ground_state": {"method": "r²SCAN", "program": "dft", "energy_above_hull_meV_per_atom": 0, "magnetic_order": "none"}, "notes_on_the_results": {"notes": ["The plasma frequency is 5.05 eV along a, 4.87 along c and 4.50 along b, with a root mean square of 4.81. On their own k-mesh, these sums have 0.32 states per eV and atom at the Fermi level.", "The resistivity times λ is 12.9 × 10⁻¹⁶ Ω m² along a, 14.4 along c and 14.6 along b, with a harmonic mean of 13.9."]}, "run_times": {"this_property": ["r²SCAN single point with band energies, 8 runs (12 atoms, 300 k-points): from 9 s (bands at 88 k-points) to 27 s (bands at 714 k-points) on 16 vCPUs (AMD EPYC), summing to 2.7 min.", "BoltzTraP2, band interpolation and Boltzmann transport, 4 runs (12 atoms, 6 bands): from 9 s (88 irreducible k-points) to 21 s (1,428 irreducible k-points) on 4 vCPUs (AMD EPYC), summing to 50 s.", "Together these used 47 vCPU-minutes."]}}